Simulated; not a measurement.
{"formula": "MnNbVO6", "space_group": "Pca2_1", "property": "effective masses", "method": {"name": "r²SCAN+U without spin–orbit coupling or phonons, as the bare bands' conductivity masses, averaged over each edge's carriers at 300 K", "program": "The DFT code and BoltzTraP2 26.3.1"}, "notes": ["A carrier's mass is the harmonic mean over directions.", "The distance to the next band is the least at one k-point, among the states within 0.1 eV of the edge.", "A density-of-states mass is that of one band with both spins which would hold as many carriers.", "The moments are held in their order, which a real crystal may have lost at 300 K. Another order, even of nearly the same energy, can halve or double a heavy mass.", "Values are capped at 50 mₑ. A heavier mass is only rough, and the interpolation's noise can make it far too light.", "These masses can depend strongly on the U, and with the same U two codes differed by a quarter in one of our tests. Real carriers in such a crystal may hop as small polarons, which are left out.", "Coordinates of k are in the reciprocal axes of the conventional cell.", "The remaining notes are on the crystal's structure and ground state.", "In our tests on oxides of divalent Mn or Ni, the gap in r²SCAN with a U was mostly too narrow, by up to 1.8 eV.", "r²SCAN+U can choose the wrong magnetic order, or give one to a crystal that really has none."], "caution": "Some of these results are doubtful; see the notes after them.", "structure": {"cell": {"a": 5.678, "b": 14.094, "c": 4.964}, "sites": [["Mn", "4a", 0.0657, 0.2371, 0], ["Nb", "4a", 0.0604, 0.592, 0.0067], ["V", "4a", 0.0702, 0.9177, 0.9932], ["O", "4a", 0.1075, 0.9958, 0.6443], ["O", "4a", 0.1234, 0.1581, 0.355], ["O", "4a", 0.1282, 0.5057, 0.3312], ["O", "4a", 0.1393, 0.3242, 0.6607], ["O", "4a", 0.1497, 0.6569, 0.6841], ["O", "4a", 0.1559, 0.855, 0.2842]], "relaxed_in": "r²SCAN+U (U = 1.7 eV on Mn and 1 eV on V)", "starting_structure": "a calculated one from the Open Quantum Materials Database"}, "values": {"electron_mass_mₑ": 4.1, "electron_masses_by_direction_mₑ": {"along a": 2.6, "along c": 2.9, "along b": "over 50"}, "electron_density_of_states_mass_mₑ": 3.7, "effective_density_of_conduction_states_at_300_K_per_cm3": 1.8e+20, "conduction_bottom_at": "near k = (0.28, 0.5, 0)", "distance_to_the_next_conduction_band_of_its_spin_eV": 0.0, "distance_to_the_conduction_bottom_of_the_other_spin_eV": 0.34, "hole_mass_mₑ": 4.8, "hole_masses_by_direction_mₑ": {"along c": 2.6, "along b": 5.8, "along a": 14}, "hole_density_of_states_mass_mₑ": 5.8, "effective_density_of_valence_states_at_300_K_per_cm3": 3.5e+20, "valence_top_at": "near k = (0.13, 0, 0.33)", "distance_to_the_next_valence_band_of_its_spin_eV": 0.0, "distance_to_the_valence_top_of_the_other_spin_eV": 1.34}, "ground_state": {"method": "r²SCAN+U", "program": "dft", "energy_above_hull_meV_per_atom": 11, "magnetic_order": "ferromagnetic", "kind_of_order_is_decided_in_this_method": false}, "notes_on_the_results": {"notes": ["Electrons, whose edge lies at a point near k = (0.28, 0.5, 0): 2.65 mₑ along a, 2.86 along c and over 2100 along b, with a harmonic mean of 4.12. Their density-of-states mass, that of one band with both spins which would hold as many carriers as all their valleys do, is 3.75 mₑ. At the edge's own wavevector, the next band of its spin lies 0.21 eV higher. Among the states within 0.1 eV of the edge, that vertical distance falls to zero. The other spin's edge lies about 0.34 eV higher.", "The remaining notes are on the crystal's structure and ground state.", "The magnetic order is undecided, since the lowest states are too close to rank with confidence."], "on_the_method": {"known_error": "We have no test on magnets or on bands as narrow as its electrons' and holes', whose masses depend strongly on the functional and the U, and whose real carriers often hop as small polarons."}}, "run_times": {"this_property": ["r²SCAN+U single point with band energies, 10 runs (36 atoms, 100 k-points, spin-polarised): from 33 s (bands at 2 k-points) to 3.6 min (bands at 160 k-points) on 16 vCPUs (AMD EPYC), summing to 23 min.", "BoltzTraP2, band interpolation and Boltzmann transport (36 atoms, 14 bands, 455 irreducible k-points): 16 s on 4 vCPUs (AMD EPYC).", "Together these used 6.3 vCPU-hours."]}}